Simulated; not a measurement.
{"formula": "La5HgTe4", "space_group": "I4/m", "property": "orbital make-up of the electronic states", "method": {"name": "r²SCAN+rVV10, with Löwdin's projections of the states", "program": "our DFT code", "known_error": "In our tests on 61 crystals, our DFT code and VASP agreed within 0.05 eV on a centre and 1 point on a share nine times in ten, but another choice of orbitals often changes a share by 10 to 60% of itself, and typically moves a centre by 0.1 eV, or by 0.3 for an early metal's d and 0.7 for a metal's p."}, "notes": ["Our DFT code projects the states on free atoms' orbitals, made orthogonal by Löwdin's method, and our own script averages over energy, so counts and shares are approximate.", "A shell's centre is the mean energy of the middle 80% of its filled states, over all its element's atoms, and its marks are the means around their 10% and 90% points. Its count includes its share of the bonds, so a formally empty shell has one too.", "Energies are from the Fermi level, and states are counted down to −12 eV, or −17 for La 5d, Hg 5d, Te 5s and Te 5p. A shell may have gaps between its marks, so its centre is a mean and needn't be a level. Weight in a distant band can pull a mark far out, and the centre too.", "Densities of states are of both spins, and are converged to about 5%, except beside narrow peaks and in dips. Those at the Fermi level are averaged over about 0.1 eV, so beside a steep edge they take in its tail.", "The rest of the states lies in shells that aren't named, such as most elements' outer s, or in no orbital, as between the atoms. Most metals' empty p shells aren't projected on, so their neighbours' counts and shares take in part of that weight.", "The d shell of La is wide enough to take in part of the neighbours' states, so its weight in the filled states and at the Fermi level can be too high.", "The f shell of La is empty in the free atom, so its count is mixed in from other states, and its weight in the filled states and at the Fermi level depends much on the projection.", "These states are calculated without spin–orbit coupling, which would split Hg 5d and Te 5p."], "values": {"filled_shells": {"La 5d": {"electrons_per_atom": 2.3, "centre_eV": -2.46, "lower_mark_eV": null, "upper_mark_eV": -0.3}, "La 4f": {"electrons_per_atom": 0.2, "centre_eV": -2.13, "lower_mark_eV": -4.7, "upper_mark_eV": -0.1}, "Hg 5d": {"electrons_per_atom": 9.8, "centre_eV": -7.5, "lower_mark_eV": -7.6, "upper_mark_eV": -7.4}, "Te 5s": {"electrons_per_atom": 1.6, "centre_eV": -12.06, "lower_mark_eV": -12.3, "upper_mark_eV": -11.8}, "Te 5p": {"electrons_per_atom": 4.4, "centre_eV": -3.8, "lower_mark_eV": -4.6, "upper_mark_eV": -3.1}}, "states_at_the_fermi_level_per_eV_per_atom": 0.51, "mean_states_per_eV_per_atom_in_ranges_from_the_fermi_level": {"−1.5 to 0 eV": 0.47, "−0.3 to 0 eV": 0.44, "0 to 0.3 eV": 0.54, "0 to 1.5 eV": 1.67}, "shares_at_the_fermi_level_percent": {"La 5d": 66, "La 4f": 12, "Te 5p": 6, "the rest": 15}, "states_at_the_fermi_level_per_eV_per_atom_of_its_element": {"La 5d": 0.67, "La 4f": 0.13, "Hg 5d": 0.021, "Te 5s": 0.006, "Te 5p": 0.072}}, "structure": {"cell": {"a": 10.202, "c": 6.459}, "sites": [["La", "2a", 0, 0, 0], ["La", "8h", 0.2055, 0.4006, 0], ["Hg", "2b", 0, 0, 0.5], ["Te", "8h", 0.0968, 0.6976, 0]], "relaxed_in": "r²SCAN+rVV10", "starting_structure": "a calculated one from the Alexandria database"}, "ground_state": {"method": "r²SCAN+rVV10", "program": "our DFT code", "energy_above_hull_meV_per_atom": 0, "magnetic_order": "none"}, "notes_on_the_results": {"notes": ["Part of La 5d lies far down, among the s bands, which pull its lower mark down to −7.4 eV, so that isn't given as a value.", "Within 1.5 eV of the Fermi level the density of states, per eV and atom and averaged over about 0.1 eV, is highest (9.62) at the upper end of that range. Unaveraged, it is under 0.002, as in a gap or a very light band, from about −2.73 to −1.08 eV."]}, "run_times": {"this_property": ["Our DFT code, r²SCAN+rVV10 single point with density of states (10 atoms, 7×7×7 k-mesh, 12×12×12 k-mesh for the density of states): 74 s on 16 vCPUs (Intel Xeon)."]}}